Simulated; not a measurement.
{"formula": "La2W2O9", "space_group": "P-1", "property": "surface energy and band edges", "of": {"face": "(0 1 0)", "termination": "2 O, with La at 0.82 Å beneath it as cut"}, "method": {"name": "r²SCAN on a slab, with HSE06 for the band edges that are marked so", "program": "dft", "known_error": "In our tests on ten faces, ionisation energies were on average 0.4 eV off in HSE06 and 0.8 in r²SCAN, and up to 1.1 and 1.7 too low (MgO), and seven faces' affinities 0.3 and 0.4 eV off on average, and up to 0.9 and 1.2; the surface energy is untested."}, "notes": ["The band edges are the crystal's own, and leave out the face's states in the gap.", "The cut isn't flat, but goes round some atoms.", "The cut breaks 23.5 La–O (2.54 to 2.93 Å) bonds per nm², for the two new faces together.", "The slab is bare and stoichiometric. A learned potential (PET-OMat) chose its cut and starting positions, from which r²SCAN relaxed it, with its middle held. A reconstruction may have been missed.", "The values leave out spin–orbit coupling.", "The remaining notes are on the crystal's structure and ground state.", "In a wide-gap oxide of Ti, V, Nb, Ta, Mo or W, the gap in r²SCAN is typically 0 to 15% below the measured edge of absorption, by our tests."], "structure": {"cell": {"a": 7.048, "b": 7.291, "c": 7.305, "alpha": 70.41, "beta": 83.42, "gamma": 84.98}, "sites": [["La", "2i", 0.124, 0.4123, 0.2708], ["La", "2i", 0.3427, 0.8486, 0.7419], ["W", "2i", 0.222, 0.9384, 0.2711], ["W", "2i", 0.3435, 0.3543, 0.7972], ["O", "2i", 0.0091, 0.0956, 0.2287], ["O", "2i", 0.1582, 0.7458, 0.4908], ["O", "2i", 0.1545, 0.3539, 0.6502], ["O", "2i", 0.1818, 0.5282, 0.9039], ["O", "2i", 0.2275, 0.818, 0.0887], ["O", "2i", 0.3127, 0.0899, 0.4167], ["O", "2i", 0.3565, 0.1971, 0.0545], ["O", "2i", 0.4787, 0.4649, 0.2919], ["O", "2i", 0.4873, 0.1543, 0.7233]], "relaxed_in": "r²SCAN", "starting_structure": "a measured one from the Crystallography Open Database", "slab": {"atoms": 78, "thickness_A": 20.6, "surface_cell": {"a": 7.05, "b": 7.3, "gamma": 96.6}}}, "values": {"surface_energy_J_per_m2": 1.03, "ionisation_energy_eV": 6.86, "electron_affinity_eV": 3.38, "ionisation_energy_hse06_eV": 7.61, "electron_affinity_hse06_eV": 3.11, "gap_at_face_eV": 3.01, "filled_surface_states_above_valence_top_eV": 0.46, "tensile_surface_stress_averaged_over_directions_N_per_m": 0.2, "outer_atoms_move_out_from_slab_middle_A": {"O": {"least": -0.3, "greatest": -0.09}}}, "ground_state": {"method": "r²SCAN", "program": "dft", "energy_above_hull_meV_per_atom": 0, "magnetic_order": "none"}, "notes_on_the_results": {"notes": ["Another cut of this face gives 0.86 J/m²."]}, "run_times": {"this_property": ["The learned potential PET-OMat, first guess at the structure, which DFT may not use (26 atoms): 11 s on 4 vCPUs (Intel Xeon).", "The learned potential PET-OMat, screening and relaxations of candidate slabs, 5 runs: from 3.2 min (at most 128 atoms, 1 face) to 19 min (at most 128 atoms, 14 faces) on 16 vCPUs, summing to 35 min.", "r²SCAN relaxation in a fixed cell, 10 runs (9 k-points, cell with vacuum): from 3.0 min (52 atoms, 13 steps) to 12 min (78 atoms, 12 steps) on 16 vCPUs, summing to 68 min.", "r²SCAN single point, 18 runs: from 5 s (26 atoms, 36 k-points) to 72 s (78 atoms, 9 k-points, cell with vacuum) on 16 vCPUs, summing to 8.8 min.", "r²SCAN single point with band energies, 5 runs (78 atoms, 9 k-points, bands at 20 k-points, cell with vacuum): 2.1 to 4.7 min each on 16 vCPUs, summing to 14 min.", "r²SCAN single point with band energies (26 atoms, 3×3×3 k-mesh, bands at 1 k-point): 19 s on 4 vCPUs (AMD EPYC).", "HSE06 single point with band energies (26 atoms, 3×3×3 k-mesh, bands at 1 k-point): 3.2 min on 16 vCPUs (Intel Xeon).", "HSE06 single point, 5 runs (52 atoms, 4 k-points, cell with vacuum): 15 to 30 min each on 16 vCPUs, summing to 1.8 h.", "Together these used 63 vCPU-hours.", "These runs were for 5 cuts of its faces together."]}}